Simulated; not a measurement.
{"formula": "C8H12Br2N5ORe", "space_group": "P-1", "property": "spin–orbit splittings at the band edges", "method": {"name": "r²SCAN with spin–orbit coupling", "program": "dft", "known_error": "In our tests on 11 semiconductors with no atom heavier than tellurium, r²SCAN's split-off energies were typically 5% under the measured ones (in Carrier and Wei, arXiv:cond-mat/0403409), while its gaps are usually too narrow, and its spin splittings have had only one test against measurement (Sakano et al., arXiv:1205.3005)."}, "notes": ["The bands, and so the gap, were made self-consistent with spin–orbit coupling, with no atom moved.", "The crystal has an inversion, which with time reversal keeps every level twofold, so no band's spins are split.", "Coordinates of k are in the reciprocal axes of the conventional cell.", "The remaining notes are on the crystal's structure and ground state.", "In a crystal of molecules, the gap in r²SCAN+rVV10 was typically 35 to 45% narrower than by G₀W₀ in our tests."], "caution": "The crystal's structure or ground state is in some doubt; see the notes after the results.", "values": {"r²SCAN_gap_without_the_coupling_eV": 2.25, "r²SCAN_gap_with_the_coupling_eV": 2.21, "valence_top_at": "zone-boundary point k = (0.5, 0, 0.5)", "conduction_bottom_at": "zone-boundary point k = (0, 0, 0.5)", "valence_spin_splitting_meV": 0, "valence_spin_splitting_coefficient_α_eV_Å": 0, "conduction_spin_splitting_meV": 0, "conduction_spin_splitting_coefficient_α_eV_Å": 0}, "structure": {"cell": {"a": 8.032, "b": 9.127, "c": 9.613, "alpha": 91.47, "beta": 83.94, "gamma": 88.73}, "sites": [["Re", "2i", 0.178, 0.1661, 0.3449], ["C", "2i", 0.0231, 0.6984, 0.229], ["C", "2i", 0.0739, 0.846, 0.2535], ["C", "2i", 0.2042, 0.7769, 0.5387], ["C", "2i", 0.312, 0.9524, 0.906], ["C", "2i", 0.3485, 0.5148, 0.8217], ["C", "2i", 0.3775, 0.7714, 0.484], ["C", "2i", 0.4527, 0.3934, 0.8577], ["C", "2i", 0.4654, 0.9105, 0.8225], ["O", "2i", 0.2751, 0.0934, 0.6205], ["N", "2i", 0.0648, 0.7914, 0.5806], ["N", "2i", 0.1112, 0.964, 0.2801], ["N", "2i", 0.2341, 0.114, 0.5074], ["N", "2i", 0.4096, 0.1226, 0.2422], ["N", "2i", 0.4639, 0.7041, 0.115], ["H", "2i", 0.0188, 0.3502, 0.6707], ["H", "2i", 0.0795, 0.2996, 0.8369], ["H", "2i", 0.1274, 0.6316, 0.1776], ["H", "2i", 0.2039, 0.9157, 0.8555], ["H", "2i", 0.3068, 0.4935, 0.7184], ["H", "2i", 0.3038, 0.0714, 0.9223], ["H", "2i", 0.3113, 0.9, 1.0069], ["H", "2i", 0.2397, 0.5296, 0.8994], ["H", "2i", 0.388, 0.7556, 0.3703], ["H", "2i", 0.4219, 0.614, 0.8186], ["H", "2i", 0.4344, 0.8745, 0.5099], ["H", "2i", 0.4457, 0.6814, 0.5275], ["Br", "2i", 0.0928, 0.2668, 0.1131], ["Br", "2i", 0.2562, 0.4295, 0.4108]], "relaxed_in": "r²SCAN+rVV10", "starting_structure": "a measured one from the Crystallography Open Database"}, "ground_state": {"method": "r²SCAN+rVV10", "program": "dft", "energy_above_hull_meV_per_atom": 292, "magnetic_order": "none"}, "notes_on_the_results": {"notes": ["Without the coupling, neither edge is a threefold level that lies clear of the other bands, so no split-off energy is given.", "The remaining notes are on the crystal's structure and ground state.", "The crystal's relaxation moved far from the starting structure.", "Its volume ends 8% smaller than in the measured structure from which it began. The calculation leaves out thermal and zero-point expansion."]}, "run_times": {"this_property": ["r²SCAN single point, 2 runs (58 atoms): 9 s (16 k-points) and 23 s (60 k-points) on 16 vCPUs (Intel Xeon).", "r²SCAN single point with band energies, 2 runs (58 atoms, 16 k-points): 24 s (bands at 68 k-points) and 35 s (bands at 51 k-points) on 16 vCPUs (Intel Xeon).", "r²SCAN+SOC single point with band energies (58 atoms, 16 k-points, with a search for the band edges over many further k-points): 41 s on 16 vCPUs (Intel Xeon).", "Together these used 35 vCPU-minutes."]}}